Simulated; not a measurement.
{"formula": "CrMnFe2", "space_group": "F-43m", "property": "orbital make-up of the electronic states", "method": {"name": "r²SCAN, with Löwdin's projections of the states", "program": "our DFT code", "known_error": "In our tests on 61 crystals, our DFT code and VASP agreed within 0.05 eV on a centre and 1 point on a share nine times in ten, but another choice of orbitals often changes a share by 10 to 60% of itself, and typically moves a centre by 0.1 eV, or by 0.3 for an early metal's d and 0.7 for a metal's p."}, "notes": ["Our DFT code projects the states on free atoms' orbitals, made orthogonal by Löwdin's method, and our own script averages over energy, so counts and shares are approximate.", "A shell's centre is the mean energy of the middle 80% of its filled states, over all its element's atoms, and its marks are the means around their 10% and 90% points. Its count includes its share of the bonds, so a formally empty shell has one too.", "Energies are from the Fermi level, and states are counted down to −12 eV, or −17 for Cr 3d. A shell may have gaps between its marks, so its centre is a mean and needn't be a level. Weight in a distant band can pull a mark far out, and the centre too.", "Densities of states are of both spins, and are converged to about 5%, except beside narrow peaks and in dips. Those at the Fermi level are averaged over about 0.1 eV, so beside a steep edge they take in its tail.", "The rest of the states lies in shells that aren't named, such as most elements' outer s, or in no orbital, as between the atoms. Most metals' empty p shells aren't projected on, so their neighbours' counts and shares take in part of that weight.", "The remaining notes are on the crystal's structure and ground state.", "r²SCAN puts the magnetic metals Cr, Fe and Co too low in energy beside many of their compounds, so one that has been made can seem unstable, most of all where that element is among its competing phases.", "r²SCAN can give a metal moments that are too large, or that the real one lacks, and can choose the wrong order."], "values": {"filled_shells": {"Cr 3d": {"electrons_per_atom": 5.0, "centre_eV": -3.02, "lower_mark_eV": -4.4, "upper_mark_eV": -1.2}, "Mn 3d": {"electrons_per_atom": 5.7, "centre_eV": -2.65, "lower_mark_eV": -4.4, "upper_mark_eV": -1.0}, "Fe 3d": {"electrons_per_atom": 6.8, "centre_eV": -2.55, "lower_mark_eV": -4.5, "upper_mark_eV": -0.8}}, "states_at_the_fermi_level_per_eV_per_atom": 0.38, "mean_states_per_eV_per_atom_in_ranges_from_the_fermi_level": {"−1.5 to 0 eV": 1.16, "−0.3 to 0 eV": 0.47, "0 to 0.3 eV": 0.5, "0 to 1.5 eV": 0.98}, "shares_at_the_fermi_level_percent": {"Fe 3d": 28, "Cr 3d": 27, "Mn 3d": 13, "the rest": 32}, "states_at_the_fermi_level_per_eV_per_atom_of_its_element": {"Cr 3d": 0.4, "Mn 3d": 0.2, "Fe 3d": 0.21}}, "structure": {"cell": {"a": 5.83}, "sites": [["Cr", "4a", 0, 0, 0], ["Mn", "4c", 0.25, 0.25, 0.25], ["Fe", "4b", 0.5, 0.5, 0.5], ["Fe", "4d", 0.75, 0.75, 0.75]], "relaxed_in": "r²SCAN", "starting_structure": "a calculated one from the Open Quantum Materials Database"}, "ground_state": {"method": "r²SCAN", "program": "our DFT code", "energy_above_hull_meV_per_atom": 77, "magnetic_order": "ferrimagnetic"}, "notes_on_the_results": {"notes": ["Within 1.5 eV of the Fermi level the density of states, per eV and atom and averaged over about 0.1 eV, is highest (1.86) at −1.25 eV. It stays above half of that from −1.98 to −0.48 eV, which reaches beyond those 1.5 eV. Within 1.5 eV of the Fermi level it is lowest (0.35) at −0.10 eV."]}, "run_times": {"this_property": ["Our DFT code, r²SCAN single point with density of states (4 atoms, 11×11×11 k-mesh, 20×20×20 k-mesh for the density of states, spin-polarised): 60 s on 4 vCPUs (AMD EPYC)."]}}